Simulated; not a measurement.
{"formula": "Hf6InGa", "space_group": "P4/mmm", "property": "orbital make-up of the electronic states", "method": {"name": "r²SCAN, with Löwdin's projections of the states", "program": "our DFT code", "known_error": "In our tests on 61 crystals, our DFT code and VASP agreed within 0.05 eV on a centre and 1 point on a share nine times in ten, but another choice of orbitals often changes a share by 10 to 60% of itself, and typically moves a centre by 0.1 eV, or by 0.3 for an early metal's d and 0.7 for a metal's p."}, "notes": ["Our DFT code projects the states on free atoms' orbitals, made orthogonal by Löwdin's method, and our own script averages over energy, so counts and shares are approximate.", "A shell's centre is the mean energy of the middle 80% of its filled states, over all its element's atoms, and its marks are the means around their 10% and 90% points. Its count includes its share of the bonds, so a formally empty shell has one too.", "Energies are from the Fermi level, and states are counted down to −17 eV. A shell may have gaps between its marks, so its centre is a mean and needn't be a level. Weight in a distant band can pull a mark far out, and the centre too.", "Densities of states are of both spins, and are converged to about 5%, except beside narrow peaks and in dips. Those at the Fermi level are averaged over about 0.1 eV, so beside a steep edge they take in its tail.", "The rest of the states lies in shells that aren't named, such as most elements' outer s, or in no orbital, as between the atoms. Most metals' empty p shells aren't projected on, so their neighbours' counts and shares take in part of that weight.", "These states are calculated without spin–orbit coupling, which would split Hf 5d and In 5p."], "values": {"filled_shells": {"Hf 5d": {"electrons_per_atom": 3.1, "centre_eV": -1.68, "lower_mark_eV": -4.4, "upper_mark_eV": -0.3}, "In 5s": {"electrons_per_atom": 1.0, "centre_eV": -6.61, "lower_mark_eV": -7.9, "upper_mark_eV": -4.1}, "In 5p": {"electrons_per_atom": 2.5, "centre_eV": -2.78, "lower_mark_eV": -5.2, "upper_mark_eV": -1.2}, "Ga 4s": {"electrons_per_atom": 1.1, "centre_eV": -7.05, "lower_mark_eV": -8.2, "upper_mark_eV": -4.6}, "Ga 4p": {"electrons_per_atom": 2.5, "centre_eV": -2.75, "lower_mark_eV": -4.9, "upper_mark_eV": -1.1}}, "states_at_the_fermi_level_per_eV_per_atom": 0.71, "mean_states_per_eV_per_atom_in_ranges_from_the_fermi_level": {"−1.5 to 0 eV": 0.84, "−0.3 to 0 eV": 0.87, "0 to 0.3 eV": 0.58, "0 to 1.5 eV": 0.83}, "shares_at_the_fermi_level_percent": {"Hf 5d": 81, "In 5p": 5, "Ga 4p": 4, "the rest": 9}, "states_at_the_fermi_level_per_eV_per_atom_of_its_element": {"Hf 5d": 0.76, "In 5s": 0.019, "In 5p": 0.27, "Ga 4s": 0.022, "Ga 4p": 0.24}}, "structure": {"cell": {"a": 4.356, "c": 8.703}, "sites": [["Hf", "1a", 0, 0, 0], ["Hf", "1b", 0, 0, 0.5], ["Hf", "4i", 0, 0.5, 0.2576], ["In", "1c", 0.5, 0.5, 0], ["Ga", "1d", 0.5, 0.5, 0.5]], "relaxed_in": "r²SCAN", "starting_structure": "a calculated one from the Alexandria database"}, "ground_state": {"method": "r²SCAN", "program": "our DFT code", "energy_above_hull_meV_per_atom": 51, "magnetic_order": "none"}, "notes_on_the_results": {"notes": ["Within 1.5 eV of the Fermi level the density of states, per eV and atom and averaged over about 0.1 eV, is highest (1.29) at +0.65 eV. It stays above half of that from +0.33 to +1.18 eV. Within 1.5 eV of the Fermi level it is lowest (0.19) at the upper end of that range."]}, "run_times": {"this_property": ["Our DFT code, r²SCAN single point with density of states (8 atoms, 256 k-points, 1,800-point k-mesh for the density of states): 20 s on 16 vCPUs (AMD EPYC)."]}}